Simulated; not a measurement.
{"formula": "Sr3Cu2Al2", "space_group": "Pbcm", "property": "relaxed structure and formation energy", "method": {"name": "r²SCAN", "program": "dft", "known_error": "On alloys and other crystals with few anions or none in our tests, it missed measured formation enthalpies by 0.05 eV per atom and volumes by 1.5% on average. Its competing phases and elements may have used any of our builds. Put on one zero, their energies agreed within 0.13 meV per atom in nine of ten, but about one magnetic run in fifty ended in another state."}, "notes": ["A learned potential took the relaxation's first steps, and DFT finished it. No distortion of lower symmetry was looked for, except any that an order of spins or orbitals brings, so the crystal may be unstable against one.", "The hull is built from a list of measured and predicted phases of these elements, in the same method. Most of those were relaxed by a learned potential and then loosely by DFT, which in a few left the potential's cell as it was.", "In our tests the cohesive energies of 22 transition metals missed by 0.4 eV per atom on average, and a compound carries its elements' errors in proportion.", "The states at the Fermi level are averaged over about 0.1 eV.", "A label such as Sr1 counts that element's sites, in the structure's order.", "The formation energy is relative to fcc Sr (ferromagnetic in r²SCAN, unlike the real metal; the moments lower that metal by about 8 meV per Sr atom), fcc Cu and fcc Al.", "Our list of phases has no other structure of this formula, so none was compared."], "caution": "Some of these results are doubtful; see the notes after them.", "values": {"formation_energy_eV_per_atom": -0.14, "energy_above_hull_meV_per_atom": 83, "cohesive_energy_eV_per_atom": 3.05, "band_gap_eV": 0.0, "states_at_fermi_level_per_eV_per_atom": 0.56, "unenhanced_sommerfeld_coefficient_mJ_per_K2_per_mol_of_atoms": 1.33, "density_g_per_cm3": 4.01, "volume_Å3_per_atom": 26.29, "magnetic_order": "ferromagnetic", "kind_of_order_is_decided_in_this_method": false, "net_moment_μB_per_formula_unit": 0.27, "dimensions_of_bonding": 3, "is_polar": false, "nearest_neighbours_Å": {"Cu–Al": 2.63, "Sr–Cu": 3.07, "Sr–Al": 3.15}, "neighbours": {"Sr1": "5 Al at 3.15 to 3.53 Å, 4 Cu (2 at 3.36 and 2 at 3.41 Å) and 6 Sr (2 at 3.82, 2 at 3.85 and 2 at 4.06 Å)", "Sr2": "4 Cu (2 at 3.07 to 3.11 and 2 at 3.49 to 3.54 Å), 5 Al at 3.38 to 3.73 Å and 6 Sr at 3.66 to 4.14 Å", "Cu": "3 Al (1 at 2.63, 1 at 2.65 and 1 at 2.67 Å), 1 Cu at 2.71 Å and 6 Sr at 3.07 to 3.54 Å", "Al1": "4 Cu (2 at 2.65 and 2 at 2.67 Å) and 8 Sr (4 at 3.46, 2 at 3.70 and 2 at 3.73 Å) [distorted icosahedron]", "Al2": "2 Cu at 2.63 Å (120° apart) and 7 Sr at 3.15 to 3.53 Å"}, "lowest_mixture_of_other_formulas": [{"formula": "SrCuAl2", "space_group": "Cmcm", "share_of_atoms": 0.381, "formation_energy_eV_per_atom": -0.327, "structure_is_by_analogy": true}, {"formula": "SrCu2Al", "space_group": "R-3m", "share_of_atoms": 0.381, "formation_energy_eV_per_atom": -0.258, "structure_is_by_analogy": true}, {"formula": "Sr", "share_of_atoms": 0.238}], "energy_above_that_mixture_meV_per_atom": 83}, "structure": {"cell": {"a": 6.145, "b": 8.7, "c": 13.767}, "sites": [["Sr", "4d", 0.1651, 0.2365, 0.25], ["Sr", "8e", 0.3605, 0.6101, 0.5995], ["Cu", "8e", 0.106, 0.5261, 0.0847], ["Al", "4c", 0.1167, 0.25, 0], ["Al", "4d", 0.3028, 0.5851, 0.25]], "relaxed_in": "r²SCAN", "before_relaxation": {"source": "a calculated one from the Alexandria database", "space_group": "Pbcm", "cell": {"a": 6.168, "b": 8.721, "c": 13.861}, "sites": [["Sr", "4d", 0.1613, 0.2378, 0.25], ["Sr", "8e", 0.3623, 0.6102, 0.6003], ["Cu", "8e", 0.1088, 0.527, 0.0854], ["Al", "4c", 0.1162, 0.25, 0], ["Al", "4d", 0.3073, 0.5868, 0.25]]}}, "notes_on_the_results": {"notes": ["The magnetic order is undecided, since the lowest states are too close to rank with confidence. DFT often gives a metal weak moments that the real one lacks, so this one's may not be real."]}, "run_times": {"relaxation_and_ground_state": ["The learned potential PET-MAD, first guess at the structure, which DFT may not use (28 atoms): 14 s on 4 vCPUs (Intel Xeon).", "r²SCAN single point (28 atoms, 12 k-points, spin-polarised): 61 s on 4 vCPUs (Intel Xeon).", "r²SCAN single point, 10 runs: from 12 s (28 atoms, 48 k-points, light settings) to 2.4 min (28 atoms, 48 k-points, spin-polarised, light settings) on 16 vCPUs (Intel Xeon), summing to 10 min.", "r²SCAN relaxation (28 atoms, 60 k-points, spin-polarised, 5 steps): 1.9 min on 16 vCPUs (Intel Xeon).", "r²SCAN single point with band energies (28 atoms, 120 k-points, bands at 84 k-points, spin-polarised): 2.6 min on 16 vCPUs (Intel Xeon).", "Together these used 4.1 vCPU-hours."]}}